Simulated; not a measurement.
{"formula": "SnGe2F8", "space_group": "C2/m", "property": "Seebeck coefficient against doping and temperature", "of": {"carriers": "holes"}, "method": {"name": "Boltzmann equation at a constant relaxation time, on HSE06's bands with spin–orbit coupling, as our own script fitted them to its levels and r²SCAN's", "program": "The DFT code and BoltzTraP2 26.3.1", "known_error": "In our only tests with gaps over 1 eV in r²SCAN, on three oxides and TiCoSb, whose gaps reach 2.2 eV, it fell short of all 14 measured coefficients, typically by a third."}, "notes": ["BoltzTraP2 interpolated the bands from 567 k-points that symmetry leaves distinct, and misses further points near the edges by about 1 meV.", "Each mass is that of one parabolic band with as many holes and the same conductivity or Seebeck coefficient.", "The values without an axis are for grains of all orientations side by side. In so low a symmetry the axes are the conductivity's principal ones, which are found anew at each doping and temperature.", "While one sign of carrier conducts, the coefficient depends on how the relaxation time changes with energy, and not on its length. The second set of values has scattering in proportion to the density of states, which in doped crystals missed measurements by more, nearly always falling short, and sometimes had the wrong sign.", "Doping only moves the Fermi level in the static crystal's bands, which is crude at 10²¹ per cm³. Phonon drag and polarons are left out, and whether the crystal can be so doped or so heated isn't calculated.", "The remaining notes are on the crystal's structure and ground state.", "The gap of a halide in r²SCAN+rVV10 is typically 25 to 35% too narrow, by our tests."], "caution": "Some of these results are doubtful; see the notes after them.", "values": {"net_doping_per_cm3": [1e+18, 1e+19, 1e+20, 1e+21], "seebeck_coefficient_microvolt_per_K": {"300 K": [718, 520, 323, 136], "600 K": [778, 580, 381, 183], "900 K": [804, 606, 408, 208]}, "seebeck_coefficient_with_scattering_by_density_of_states_microvolt_per_K": {"300 K": [666, 468, 273, 108], "600 K": [755, 557, 360, 170], "900 K": [806, 608, 410, 217]}, "seebeck_coefficient_by_axis_microvolt_per_K": {"best conducting": {"300 K": [732, 534, 337, 149], "600 K": [785, 587, 388, 188], "900 K": [802, 604, 405, 202]}, "second": {"300 K": [698, 500, 302, 110], "600 K": [762, 563, 365, 170], "900 K": [808, 610, 412, 219]}, "third": {"300 K": [687, 489, 292, 110], "600 K": [766, 568, 370, 179], "900 K": [813, 615, 417, 223]}}, "conductivity_over_relaxation_time_1e18_per_ohm_m_s": {"300 K": [0.011, 0.11, 1.1, 9.8], "600 K": [0.0084, 0.084, 0.84, 7.7], "900 K": [0.0068, 0.068, 0.67, 6.2]}, "conductivity_over_relaxation_time_by_axis_1e18_per_ohm_m_s": {"best conducting": {"300 K": [0.021, 0.21, 2.1, 20], "600 K": [0.017, 0.17, 1.7, 16], "900 K": [0.014, 0.14, 1.4, 13]}, "second": {"300 K": [0.0098, 0.098, 0.96, 7.6], "600 K": [0.0062, 0.062, 0.61, 5.3], "900 K": [0.0048, 0.048, 0.48, 4.4]}, "third": {"300 K": [0.0032, 0.031, 0.3, 2.3], "600 K": [0.002, 0.02, 0.19, 1.7], "900 K": [0.0016, 0.016, 0.15, 1.4]}}, "fermi_level_below_the_valence_band_top_eV": {"300 K": [-0.16, -0.1, -0.03, 0.04], "600 K": [-0.37, -0.25, -0.13, 0.01], "900 K": [-0.59, -0.41, -0.23, -0.04]}, "conductivity_mass_in_electron_masses": {"300 K": [2.5, 2.5, 2.5, 2.9], "600 K": [3.3, 3.3, 3.4, 3.7], "900 K": [4.2, 4.2, 4.2, 4.5]}, "seebeck_mass_in_electron_masses": {"300 K": [5.7, 5.7, 5.7, 5.3], "600 K": [4.5, 4.5, 4.5, 4.1], "900 K": [3.7, 3.7, 3.7, 3.4]}, "highest_power_factor_over_relaxation_time_1e10_W_per_m_K2_s": {"300 K": 19, "600 K": 26, "900 K": 27}, "doping_at_that_power_factor_per_cm3": {"300 K": 6e+20, "600 K": 9e+20, "900 K": 1e+21}, "seebeck_coefficient_at_that_power_factor_microvolt_per_K": {"300 K": 172, "600 K": 190, "900 K": 208}, "gap_of_these_bands_eV": 4.67}, "structure": {"cell": {"a": 9.178, "b": 7.176, "c": 5.093, "beta": 104.31}, "sites": [["Sn", "2a", 0, 0, 0], ["Ge", "4i", 0.3565, 0, 0.7203], ["F", "4i", 0.1292, 0, 0.738], ["F", "4i", 0.3864, 0, 0.0905], ["F", "8j", 0.1273, 0.1941, 0.218]], "relaxed_in": "r²SCAN+rVV10", "starting_structure": "a calculated one from the Alexandria database"}, "ground_state": {"method": "r²SCAN+rVV10", "program": "dft", "energy_above_hull_meV_per_atom": 88, "magnetic_order": "none"}, "notes_on_the_results": {"notes": ["The bands are r²SCAN's, corrected by a fit to HSE06's own levels at 43 k-points. Near the edges the fit misses a point that is left out of it by about 1 meV, on average.", "The bands have a gap of 4.67 eV, against a gap of 3.87 eV in r²SCAN with spin–orbit coupling.", "Within 0.3 eV of their top, the valence bands have maxima at a point near k = (0.25, 0.5, −0.32) (4 valleys) and at a point near k = (0, 0.67, 0.5) (2 valleys, 0.25 eV lower). Here k is in the reciprocal axes of the conventional cell. Valleys with a barrier of under 15 meV between them count as one.", "The highest power factor is sought among the dopings of 10¹⁷ to 10²¹ per cm³ that give the coefficient the carriers' own sign, and leave the Fermi level within 0.5 eV of the gap. At 900 K it is still rising at one of those limits."]}, "run_times": {"this_property": ["r²SCAN single point, 2 runs (11 atoms): 11 s (60 k-points) and 15 s (256 k-points) on 4 vCPUs (AMD EPYC).", "r²SCAN single point with band energies (11 atoms, 60 k-points, bands at 118 k-points): 9 s on 16 vCPUs (AMD EPYC).", "r²SCAN single point with band energies, 2 runs (11 atoms, 60 k-points): 8 s (bands at 15 k-points) and 13 s (bands at 38 k-points) on 4 vCPUs (AMD EPYC).", "r²SCAN+SOC single point with band energies, 7 runs (11 atoms, 60 k-points): from 10 s (bands at 78 k-points) to 29 s (bands at 127 k-points) on 16 vCPUs, summing to 2.0 min.", "Gaussian-process model of a hybrid's correction to the bands, 3 runs: 1 s each on 4 vCPUs (Intel Xeon), summing to 3 s.", "HSE06+SOC single point with band energies, 2 runs (11 atoms, 30 k-points, light settings): 76 s (bands at 13 k-points) and 84 s (bands at 18 k-points) on 16 vCPUs (Intel Xeon).", "BoltzTraP2, band interpolation and Boltzmann transport (11 atoms, 3 bands, 567 irreducible k-points): 5 s on 4 vCPUs (Intel Xeon).", "BoltzTraP2, band interpolation and search for valleys (11 atoms, 3 bands, 567 irreducible k-points): 4 s on 4 vCPUs (Intel Xeon).", "Together these used 82 vCPU-minutes."]}}